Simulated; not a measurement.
{"material": "Ni(001) on Zr-ended SrZrO₃(010) (orthorhombic perovskite structure)", "family": "metal films on oxides and halides", "design": {"metal": "Ni(001)", "substrate": "SrZrO3(010):Zr"}, "interface": "Ni(001) on Zr-ended SrZrO₃(010) (orthorhombic perovskite structure)", "metal_structure": "fcc", "model": "A clean film on a clean face, at 0 K. It is strained to a common cell with at least six of its atoms to a layer, and never to a smaller one or a multiple of that, even where the two lattices match, so it usually meets the face at many different sites. The work of adhesion is the work to part them, or twice the metal's surface energy if that is less. The contact angle follows from it by the Young–Dupré equation.", "method": "r²SCAN+rVV10 with PAW at 450 eV, in the DFT code. The learned potential PET-MAD searched for the face's reconstruction and the film's placing, and DFT relaxed the lowest that it found, with the ceramic's lower half held and the film's outer layers rigid. There is no dipole correction. Each material's crystal and surface energy, and an insulator's band edges, were calculated once beforehand, and aren't among this design's timed runs.", "check_against_measurements": {"summary": "The work of adhesion was compared with published wetting, mostly read at second hand (Harding 1970, Ogino 1973, Li 1992, Gladkikh 2015, and others). Nearly all is of liquid drops, whose works were divided by 0.78, the median ratio of the liquids' measured tensions to the calculated surface energies. On 46 pairs, changes were 0.73 J/m² off, against 0.84 for predicting none, but changes of substrate alone were no better than predicting none, and Fe, Co and Ni on silica came out about 1 J/m² too low. So the least change is supported only for a change of metal. A single contact angle, fitted to all pairs, does better, at 0.60. Pairs that reacted in the laboratory were left out, though some are allowed here, such as Ti on MgO. The angle was not scored, and the height and the barrier are unchecked. Three pairs that were found later, on Y₂O₃ and BaTiO₃, were missed by 0.4 to 0.6 J/m², and leave those figures nearly as they are. Only 16 of the listed crystals were compared, so the rest are unchecked, as are films of Sb, Bi and compounds.", "properties": {"work of adhesion": {"bar": "missed, with an error in a change of 0.73 J/m² where at most 0.45 was allowed, and 73% of signs right where 80% were needed", "least_change_taken_as_resolved": "0.8 J/m²"}}, "failed": {"a work of adhesion's change between two substrates": "an error in a change of 0.68 J/m², against a bar of 0.45 and 0.60 for predicting no change"}}, "warnings": ["This face's ending names its highest atoms, or an ionic crystal's highest cation, which needn't make up its whole outer plane.", "The pair was screened for reactions by a potential with no spin, which can miss this metal's."], "work_of_adhesion_J_per_m2": 1.76, "work_to_part_J_per_m2": 1.76, "work_to_part_before_sides_relax_J_per_m2": 2.41, "work_to_part_by_PET_MAD_J_per_m2": 1.35, "given_back_as_sides_relax_J_per_m2": {"film": 0.28, "ceramic": 0.37}, "contact_angle_degrees": 113, "metal_surface_energy_J_per_m2": 2.91, "ceramic_surface_energy_mean_of_both_faces_J_per_m2": 1.45, "first_layer_above_highest_ceramic_atom_angstrom": 1.8, "first_layer_to_nearest_ceramic_atom": {"Ni–Sr": {"least_angstrom": 4.19, "mean_angstrom": 4.55, "film_atoms": 17, "film_atoms_near_the_least": 12, "near_means_within_angstrom": 0.35}, "Ni–O": {"least_angstrom": 1.92, "mean_angstrom": 2.5, "film_atoms": 17, "film_atoms_near_the_least": 9, "near_means_within_angstrom": 0.35}, "Ni–Zr": {"least_angstrom": 2.57, "mean_angstrom": 2.88, "film_atoms": 17, "film_atoms_near_the_least": 11, "near_means_within_angstrom": 0.35}}, "in_the_top_angstrom_of_a_cell_of_the_bare_face": "4 O and 2 Zr", "area_angstrom2": 100.9, "film_principal_strains": [0.0621, -0.0696], "angle_as_laid_between_film_shortest_in_plane_bond_and_face_shortest_repeat_degrees": 23.4, "k_mesh": [5, 2, 1], "electron_barrier_with_HSE06_edges_eV": 2.0, "ceramic_HSE06_gap_on_its_mesh_eV": 5.34, "barrier_range_over_the_middle_atoms_eV": 0.47, "barrier_definition": "The bulk's HSE06 conduction edge, lined up on the electrostatic potential at the slab's middle atoms, less the slab's r²SCAN+rVV10 Fermi level. The range is the span of those atoms' line-ups. That span is between single sites of a thin, relaxed slab, and isn't the mean's error. In 173 test designs the innermost atoms alone moved the mean by at most about 0.25 eV.", "bulk_HSE06_and_r2SCAN_edges_seconds_on_16_CPUs": 61, "crystals": ["SrZrO₃ is indexed in Pnma, with a = 5.824 Å, b = 8.187 Å, c = 5.776 Å, as DFT relaxed it. It started from the Crystallography Open Database's entry 1528398, which PET-MAD relaxed first."], "structure_relaxed_by_PET_MAD": {"cell_angstrom": [[5.776, 0.0, 0.0], [0.0, 17.473, 0.0], [0.0, 0.0, 24.584]], "elements": ["Sr", "Sr", "Sr", "Sr", "Sr", "Sr", "O", "O", "O", "O", "O", "O", "O", "O", "O", "O", "O", "O", "Zr", "Zr", "Zr", "Zr", "Zr", "Zr", "O", "O", "O", "O", "O", "O", "Sr", "Sr", "Sr", "Sr", "Sr", "Sr", "O", "O", "O", "O", "O", "O", "O", "O", "O", "O", "O", "O", "Zr", "Zr", "Zr", "Zr", "Zr", "Zr", "O", "O", "O", "O", "O", "O", "Ni", "Ni", "Ni", "Ni", "Ni", "Ni", "Ni", "Ni", "Ni", "Ni", "Ni", "Ni", "Ni", "Ni", "Ni", "Ni", "Ni", "Ni", "Ni", "Ni", "Ni", "Ni", "Ni", "Ni", "Ni", "Ni", "Ni", "Ni", "Ni", "Ni", "Ni", "Ni", "Ni", "Ni", "Ni", "Ni", "Ni", "Ni", "Ni", "Ni", "Ni", "Ni", "Ni", "Ni", "Ni", "Ni", "Ni", "Ni", "Ni", "Ni", "Ni", "Ni", "Ni", "Ni", "Ni", "Ni", "Ni", "Ni", "Ni", "Ni", "Ni", "Ni", "Ni", "Ni", "Ni", "Ni", "Ni", "Ni"], "positions_angstrom": [[2.988, 0.253, 5.641], [2.988, 6.077, 5.641], [2.988, 11.901, 5.641], [5.677, 3.165, 5.641], [5.677, 8.989, 5.641], [5.677, 14.813, 5.641], [3.299, 2.742, 5.5], [3.299, 8.567, 5.5], [3.299, 14.391, 5.5], [5.365, 5.655, 5.5], [5.365, 11.479, 5.5], [5.365, 17.303, 5.5], [1.693, 4.632, 7.201], [1.693, 10.456, 7.201], [1.693, 16.28, 7.201], [1.195, 1.72, 7.201], [1.195, 7.544, 7.201], [1.195, 13.368, 7.201], [2.882, 2.943, 7.485], [2.882, 8.767, 7.485], [2.882, 14.592, 7.485], [0.006, 0.031, 7.485], [0.006, 5.855, 7.485], [0.006, 11.68, 7.485], [4.122, 1.245, 7.846], [4.122, 7.069, 7.846], [4.122, 12.894, 7.846], [4.542, 4.157, 7.846], [4.542, 9.982, 7.846], [4.542, 15.806, 7.846], [2.918, 5.633, 9.6], [2.947, 11.501, 9.686], [2.899, 17.414, 9.618], [5.779, 2.797, 9.583], [5.767, 8.54, 9.596], [5.739, 14.35, 9.613], [2.508, 2.894, 9.604], [2.448, 8.861, 9.575], [2.436, 14.592, 9.618], [0.379, 0.223, 9.588], [0.437, 5.848, 9.567], [0.418, 11.813, 9.665], [4.477, 4.182, 11.177], [4.51, 10.071, 11.145], [4.499, 15.926, 11.032], [3.99, 1.186, 11.65], [4.216, 7.135, 11.064], [4.268, 13.063, 11.481], [-0.028, 17.487, 11.598], [-0.053, 5.777, 11.578], [0.032, 11.541, 11.694], [2.859, 2.941, 11.661], [2.967, 8.659, 11.57], [2.948, 14.729, 11.614], [1.013, 1.865, 11.804], [1.214, 7.489, 11.788], [1.276, 13.351, 12.092], [1.725, 4.695, 11.813], [1.752, 10.409, 11.857], [1.761, 16.458, 11.81], [2.973, 2.912, 14.17], [0.792, 1.856, 13.677], [4.063, 0.9, 13.644], [1.769, 4.879, 13.704], [5.233, 3.838, 13.909], [3.34, 8.114, 14.088], [1.124, 7.204, 13.667], [4.344, 6.02, 13.997], [1.99, 10.134, 13.734], [5.547, 9.072, 13.936], [4.337, 13.315, 13.448], [2.12, 12.498, 13.643], [4.336, 11.032, 13.937], [2.818, 15.041, 14.161], [0.611, 14.292, 13.692], [1.661, 16.998, 13.687], [4.982, 16.142, 13.919], [4.676, 2.307, 15.629], [2.22, 1.238, 15.569], [-0.048, 0.308, 15.478], [3.673, 4.463, 15.661], [1.192, 3.353, 15.611], [5.06, 7.512, 15.64], [2.525, 6.441, 15.562], [0.286, 5.46, 15.547], [3.967, 9.581, 15.705], [1.58, 8.565, 15.618], [5.356, 12.614, 15.494], [2.886, 11.601, 15.633], [0.55, 10.611, 15.585], [4.441, 14.646, 15.664], [1.89, 13.624, 15.707], [3.402, 16.789, 15.581], [0.946, 15.722, 15.612], [2.962, 2.865, 17.351], [0.584, 1.838, 17.351], [3.982, 0.81, 17.351], [1.943, 4.921, 17.351], [5.341, 3.893, 17.351], [3.302, 8.004, 17.351], [0.924, 6.977, 17.351], [4.321, 5.949, 17.351], [2.283, 10.06, 17.351], [5.68, 9.032, 17.351], [3.642, 13.144, 17.351], [1.264, 12.116, 17.351], [4.661, 11.088, 17.351], [2.623, 15.199, 17.351], [0.244, 14.171, 17.351], [1.603, 17.255, 17.351], [5.001, 16.227, 17.351], [4.661, 2.351, 19.084], [2.283, 1.324, 19.084], [-0.096, 0.296, 19.084], [3.642, 4.407, 19.084], [1.264, 3.379, 19.084], [5.001, 7.49, 19.084], [2.623, 6.463, 19.084], [0.244, 5.435, 19.084], [3.982, 9.546, 19.084], [1.603, 8.518, 19.084], [5.341, 12.63, 19.084], [2.962, 11.602, 19.084], [0.584, 10.574, 19.084], [4.322, 14.685, 19.084], [1.943, 13.658, 19.084], [3.302, 16.741, 19.084], [0.924, 15.713, 19.084]]}, "structure_relaxed_by_DFT": {"cell_angstrom": [[5.776, 0.0, 0.0], [0.0, 17.473, 0.0], [0.0, 0.0, 24.584]], "elements": ["Sr", "Sr", "Sr", "Sr", "Sr", "Sr", "O", "O", "O", "O", "O", "O", "O", "O", "O", "O", "O", "O", "Zr", "Zr", "Zr", "Zr", "Zr", "Zr", "O", "O", "O", "O", "O", "O", "Sr", "Sr", "Sr", "Sr", "Sr", "Sr", "O", "O", "O", "O", "O", "O", "O", "O", "O", "O", "O", "O", "Zr", "Zr", "Zr", "Zr", "Zr", "Zr", "O", "O", "O", "O", "O", "O", "Ni", "Ni", "Ni", "Ni", "Ni", "Ni", "Ni", "Ni", "Ni", "Ni", "Ni", "Ni", "Ni", "Ni", "Ni", "Ni", "Ni", "Ni", "Ni", "Ni", "Ni", "Ni", "Ni", "Ni", "Ni", "Ni", "Ni", "Ni", "Ni", "Ni", "Ni", "Ni", "Ni", "Ni", "Ni", "Ni", "Ni", "Ni", "Ni", "Ni", "Ni", "Ni", "Ni", "Ni", "Ni", "Ni", "Ni", "Ni", "Ni", "Ni", "Ni", "Ni", "Ni", "Ni", "Ni", "Ni", "Ni", "Ni", "Ni", "Ni", "Ni", "Ni", "Ni", "Ni", "Ni", "Ni", "Ni", "Ni"], "positions_angstrom": [[2.988, 0.253, 5.641], [2.988, 6.077, 5.641], [2.988, 11.901, 5.641], [5.677, 3.165, 5.641], [5.677, 8.989, 5.641], [5.677, 14.813, 5.641], [3.299, 2.742, 5.5], [3.299, 8.567, 5.5], [3.299, 14.391, 5.5], [5.365, 5.655, 5.5], [5.365, 11.479, 5.5], [5.365, 17.303, 5.5], [1.693, 4.632, 7.201], [1.693, 10.456, 7.201], [1.693, 16.28, 7.201], [1.195, 1.72, 7.201], [1.195, 7.544, 7.201], [1.195, 13.368, 7.201], [2.882, 2.943, 7.485], [2.882, 8.767, 7.485], [2.882, 14.592, 7.485], [0.006, 0.031, 7.485], [0.006, 5.855, 7.485], [0.006, 11.68, 7.485], [4.122, 1.245, 7.846], [4.122, 7.069, 7.846], [4.122, 12.894, 7.846], [4.542, 4.157, 7.846], [4.542, 9.982, 7.846], [4.542, 15.806, 7.846], [2.918, 5.617, 9.589], [2.954, 11.501, 9.68], [2.9, 17.412, 9.607], [5.76, 2.781, 9.587], [5.754, 8.545, 9.591], [5.721, 14.35, 9.598], [2.493, 2.897, 9.605], [2.436, 8.866, 9.577], [2.416, 14.586, 9.605], [0.388, 0.209, 9.576], [0.445, 5.851, 9.558], [0.422, 11.796, 9.653], [4.479, 4.176, 11.187], [4.503, 10.071, 11.17], [4.481, 15.925, 11.019], [4.008, 1.201, 11.603], [4.204, 7.13, 11.056], [4.266, 13.076, 11.454], [-0.031, 17.474, 11.562], [-0.044, 5.775, 11.547], [0.041, 11.554, 11.657], [2.839, 2.926, 11.644], [2.943, 8.644, 11.549], [2.915, 14.716, 11.578], [1.021, 1.837, 11.8], [1.2, 7.499, 11.787], [1.277, 13.342, 12.055], [1.717, 4.688, 11.796], [1.743, 10.417, 11.869], [1.75, 16.448, 11.79], [2.987, 2.887, 14.212], [0.793, 1.848, 13.71], [4.053, 0.873, 13.656], [1.805, 4.857, 13.726], [5.252, 3.87, 13.939], [3.316, 8.106, 14.131], [1.107, 7.184, 13.7], [4.345, 6.041, 14.008], [2.019, 10.126, 13.779], [5.544, 9.084, 13.978], [4.343, 13.342, 13.448], [2.154, 12.495, 13.671], [4.348, 11.076, 13.977], [2.834, 15.033, 14.191], [0.632, 14.266, 13.739], [1.66, 16.987, 13.714], [5.026, 16.155, 13.963], [4.703, 2.316, 15.649], [2.227, 1.237, 15.603], [-0.045, 0.302, 15.519], [3.684, 4.462, 15.67], [1.203, 3.355, 15.635], [5.064, 7.514, 15.668], [2.525, 6.432, 15.598], [0.276, 5.457, 15.573], [3.974, 9.576, 15.729], [1.58, 8.557, 15.653], [5.364, 12.623, 15.542], [2.884, 11.579, 15.699], [0.538, 10.603, 15.615], [4.464, 14.658, 15.681], [1.906, 13.613, 15.738], [3.402, 16.786, 15.604], [0.977, 15.715, 15.655], [2.97, 2.864, 17.402], [0.591, 1.836, 17.402], [3.989, 0.808, 17.402], [1.95, 4.92, 17.402], [5.348, 3.892, 17.402], [3.31, 8.003, 17.402], [0.931, 6.975, 17.402], [4.329, 5.948, 17.402], [2.29, 10.059, 17.402], [5.688, 9.031, 17.402], [3.649, 13.142, 17.402], [1.271, 12.114, 17.402], [4.669, 11.087, 17.402], [2.63, 15.198, 17.402], [0.252, 14.17, 17.402], [1.611, 17.254, 17.402], [5.008, 16.226, 17.402], [4.669, 2.35, 19.135], [2.29, 1.322, 19.135], [-0.088, 0.295, 19.135], [3.649, 4.406, 19.135], [1.271, 3.378, 19.135], [5.008, 7.489, 19.135], [2.63, 6.462, 19.135], [0.252, 5.434, 19.135], [3.989, 9.545, 19.135], [1.611, 8.517, 19.135], [5.348, 12.628, 19.135], [2.97, 11.601, 19.135], [0.591, 10.573, 19.135], [4.329, 14.684, 19.135], [1.95, 13.656, 19.135], [3.31, 16.74, 19.135], [0.931, 15.712, 19.135]]}, "notes_on_the_results": {"warnings": ["The ceramic's top, from which the height is taken, is at its highest O, and 0.22 Å above the bare face's. Of the atoms in its outer 1 Å, 3 of 12 O have risen by 0.14 to 0.28 Å, 2 of 6 Zr have risen by 0.11 to 0.13 Å and 4 of 12 O have sunk by 0.12 to 0.29 Å. The rest have kept their heights within 0.1 Å."]}, "run_times": ["search of a film's placings with PET-MAD (128 atoms): 227 s on 16 vCPUs (AMD EPYC).", "r²SCAN+rVV10 relaxation of a slab (128 atoms): 459 s on 60 vCPUs (Intel Xeon).", "r²SCAN+rVV10 relaxation of a slab, 4 runs (60 to 68 atoms): 150 to 3,055 s each on 16 vCPUs (AMD EPYC, Intel Xeon).", "r²SCAN+rVV10 levels of a slab (128 atoms): 402 s on 60 vCPUs (Intel Xeon)."]}